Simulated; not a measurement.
{"formula": "Ba3IrO6", "space_group": "P4/mnc", "property": "a calculation that gave no result", "of": {"calculation": "magnetocrystalline anisotropy", "settings": {"functional": "r2SCAN", "self-consistent": false}}, "method": {"name": "magnetocrystalline anisotropy, for the crystal as relaxed in r²SCAN", "program": "dft"}, "notes": ["The remaining notes are on the crystal's structure and ground state.", "The magnetic orders were compared without spin–orbit coupling, which is strong on Ir, and can change which is lowest.", "r²SCAN can choose the wrong magnetic order, or give one to a crystal that really has none."], "caution": "The crystal's structure or ground state is in some doubt; see the notes after the results.", "structure": {"cell": {"a": 6.134, "c": 8.931}, "sites": [["Ba", "2a", 0, 0, 0], ["Ba", "4d", 0, 0.5, 0.25], ["Ir", "2b", 0, 0, 0.5], ["O", "4e", 0, 0, 0.2821], ["O", "8h", 0.2229, 0.3521, 0]], "relaxed_in": "r²SCAN", "starting_structure": "a calculated one from the Alexandria database"}, "ground_state": {"method": "r²SCAN", "program": "dft", "energy_above_hull_meV_per_atom": 17, "magnetic_order": "antiferromagnetic"}, "notes_on_the_results": {"notes": ["The anisotropy is not settled, since the spins' response to spin–orbit coupling could not be solved in second variation. Self-consistent runs, which don't need that response, weren't made.", "The remaining notes are on the crystal's structure and ground state.", "The crystal lies 17 meV per atom above another structure of this formula, one from OQMD in space group C2/m.", "Without a U, the gap in r²SCAN of a compound with moments on an open d shell can be several times too narrow."]}, "run_times": {"this_calculation": ["r²SCAN single point with force-theorem magnetic anisotropy, stopped by an error (40 atoms, 3×3×3 k-mesh, spin-polarised): 64 s on 16 vCPUs (AMD EPYC).", "r²SCAN single point (40 atoms, 3×3×3 k-mesh, spin-polarised): 21 s on 16 vCPUs (AMD EPYC).", "pymatgen, Ewald sums of magnetic dipoles: 1 s on 4 vCPUs (AMD EPYC).", "Together these used 23 vCPU-minutes."]}}